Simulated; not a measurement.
{"material": "amorphous Ta₂O₅", "defect": "Zr in place of Ta", "method": "These results are calculated by density functional theory, in the hybrid HSE06 unless a key names another functional. The film is modelled by 6 periodic cells, with no surface, which were chosen from 8 for a low energy and a wide gap. First the learned potential PET-MAD-S 1.6 quenched them from the melt at about 70 K/ps, with springs to keep hot anions from pairing. r²SCAN then aged each by keeping whichever of over 100 local disturbances lowered it, and r²SCAN+rVV10 relaxed it to zero stress. Plain r²SCAN then relaxed its atoms once more. Each site is a random Ta atom of a cell. The film only relaxes about the defect, and isn't melted or annealed with it, so an impurity that was there during growth may be bonded otherwise. Our plane-wave PAW DFT code relaxed each charge at fixed volume and spin, first in r²SCAN (500 eV) from distorted starts and from the neighbouring charges' structures, and then in HSE06 (450 eV) from the best of those, at Γ. Spin–orbit coupling and zero-point motion are left out. Charged cells have Kumagai and Oba's correction, and vertical levels that of Gake et al., both in our own code, with the film's dielectric constants from perturbation theory in r²SCAN, at Γ in one to three of its cells.", "known_error": "In our tests, mostly on vacancies, H and main-group guests in oxides and nitrides, a site's thermodynamic level in HSE06 moved by 0.05 eV in VASP at the same structures (root mean square), by 0.2 in a cell four times as large, and by 0.2 with 60% more starts, which moved a mean of six sites by 0.1. Most hardly moved, and a few by 1 eV or more. Those starts moved HSE06's vertical levels by 0.4 eV, and formation energies in both HSE06 and r²SCAN by 0.2, apart from two sites in Si₃N₄. Where we compared them, HSE06's gaps of such cells lay from about 1.5 eV under measured ones (SiO₂ and AlN) to about 1 over (Nb₂O₅), so whether a level near an edge is in a real film's gap isn't settled.", "check_against_measurements": "In HSE06, eleven vertical levels in amorphous oxides were 0.9 eV from measured absorption, photoemission and detrapping energies (root mean square), which misses our bar of 0.6, though an absorption also has the attraction that these leave out. The error in a change was 1.2 eV, against 2.1 for predicting none. HSE06's thermodynamic levels in two silicate glasses failed against redox potentials in melts: under 80% of pairs were in order, and changes were worse than predicting none. A melt compensates each charge and these cells don't, and the errors follow the defect's charge, by about 1 eV for each unit.", "definitions": "A level is the Fermi level at which two relaxed charges are equal in energy, whatever barrier lies between them. A vertical level keeps the atoms of its first charge, and has no attraction between electron and hole. Each method's edges are its own highest filled and lowest empty levels of the same cell with nothing added. They can be tail states, and they and the film's own traps can lie on the miscoordinated atoms that a fast quench leaves. U is the level at which a charge gains an electron less that at which it loses one. It is given only at sites where every carrier is on or beside the defect, and the spin on the Zr changes in both steps with no bond between anions made or broken, so its mean needn't be the difference of the mean levels. A carrier counts as spread if under about half of it lies in a sphere of 15 atoms' volume. So small a cell can't hold a shallow, hydrogen-like state. A state with no unpaired electron is spin-restricted. Each method has its own state of each charge, which is the lowest that it found, except that one with a spread carrier has to be 0.7 eV lower to count, and one with a carrier trapped elsewhere 0.5 eV. Charges that weren't tried can be lower, as the film itself can trap further carriers. A bond is any contact within 0.45 Å of the covalent radii's sum that no third atom bridges at over 80°. Formation energies have the Fermi level at the method's own valence edge, and exchange atoms with ω-Zr and bcc Ta. They leave out what the glass itself gained, where undoing the defect shows a gain. If the Zr held all the change, its formal valence would be the charge plus 5. An atom's spin or share is that in its Voronoi cell.", "charges_tried": ["0", "−1", "−2"], "site": "2 of 6", "place_angstrom": [7.82, 4.61, 3.48], "bonds_of_the_Ta_that_was_there_in_r2scan": "O at 1.81, O at 1.83, O at 1.96, O at 2.04, O at 2.07, O at 2.75 Å", "the_host_cells_atoms_by_number_of_bonds_in_r2scan": {"O": {"2": 39, "3": 36}, "Ta": {"5": 3, "6": 19, "7": 7, "8": 1}}, "structure_before_relaxing_made_from_the_r2scan_host": {"lattice_angstrom": [[10.972, 0.326, 0.178], [0.326, 10.692, 0.306], [0.178, 0.302, 11.403]], "positions_angstrom": {"O1": [9.12, 1.11, 5.41], "O2": [6.64, 9.66, 9.04], "O3": [6.94, 6.23, 7.43], "O4": [2.41, 11.3, 6.2], "O5": [-0.69, 6.85, 5.86], "O6": [0.71, 10.57, 8.87], "O7": [4.7, 2.61, 10.35], "O8": [5.0, 7.22, 8.99], "O9": [5.05, 10.96, 4.93], "O10": [4.13, 5.21, 5.41], "O11": [1.78, 2.2, 9.85], "O12": [7.24, 2.14, 0.61], "O13": [6.12, 8.64, 3.87], "O14": [2.3, 6.56, 7.61], "O15": [3.1, 6.68, 10.69], "O16": [1.21, -0.17, 0.06], "O17": [9.2, 5.9, 4.28], "O18": [11.85, 8.94, 10.78], "O19": [10.72, 2.73, 11.84], "O20": [6.11, 3.66, 3.48], "O21": [3.36, 7.73, 4.37], "O22": [10.75, 1.38, 3.61], "O23": [0.74, 7.41, 3.54], "O24": [1.09, 4.45, 0.43], "O25": [10.9, 8.22, 8.24], "O26": [6.83, 5.93, 4.72], "O27": [7.34, 10.65, 6.46], "O28": [9.76, 2.86, 9.66], "O29": [2.49, 4.42, 9.53], "O30": [5.36, 8.13, 11.57], "O31": [5.08, 6.54, 2.51], "O32": [4.83, 9.87, 7.11], "O33": [9.37, 0.71, 1.64], "O34": [8.5, 4.32, 6.14], "O35": [7.92, 8.31, 6.05], "O36": [9.06, 9.84, 4.25], "O37": [0.17, 4.16, 8.31], "O38": [1.68, 2.04, 1.8], "O39": [10.62, 2.53, 6.91], "O40": [9.73, 5.13, 11.0], "O41": [7.64, 4.14, 8.94], "O42": [5.32, 7.67, 6.09], "O43": [-1.21, 10.54, 10.7], "O44": [2.3, 7.06, 1.43], "O45": [9.37, 5.84, 7.84], "O46": [1.03, 5.11, 5.94], "O47": [9.27, 8.24, 10.52], "O48": [0.05, 4.51, 2.79], "O49": [8.17, 2.11, 7.61], "O50": [3.13, 0.96, 8.37], "O51": [4.05, 9.06, 2.14], "O52": [7.53, 6.54, 10.31], "O53": [1.52, 9.93, 2.88], "O54": [2.13, 5.14, 3.78], "O55": [3.35, 3.11, 3.4], "O56": [2.87, 3.1, 7.06], "O57": [10.34, 6.9, 1.13], "O58": [4.72, 1.64, 1.7], "O59": [1.23, 2.74, 4.7], "O60": [5.44, 5.37, 10.97], "O61": [3.26, 9.29, 9.56], "O62": [6.61, 10.23, 1.36], "O63": [3.38, 4.55, 1.39], "O64": [5.05, 10.72, 10.9], "O65": [4.38, 2.5, 5.35], "O66": [4.72, 4.62, 8.47], "O67": [7.19, 1.25, 9.94], "O68": [7.52, 7.62, 1.45], "O69": [7.94, 5.13, 1.75], "O70": [11.21, 10.17, 6.13], "O71": [0.66, 6.06, 9.71], "O72": [6.82, 1.14, 3.43], "O73": [8.72, 3.01, 3.49], "O74": [9.09, 10.19, 8.16], "O75": [5.35, 1.66, 7.69], "Ta76": [2.46, 8.34, 2.86], "Ta77": [4.45, 6.31, 12.17], "Ta78": [5.12, 9.08, 9.89], "Ta79": [0.24, 5.82, 4.24], "Ta80": [0.33, 6.09, 7.58], "Ta81": [2.77, 3.79, 5.21], "Ta82": [5.98, 8.61, 1.94], "Ta83": [0.95, 6.64, -0.04], "Ta84": [8.39, 6.34, 6.15], "Ta85": [1.78, 3.88, 2.24], "Ta86": [0.42, 0.71, 1.55], "Ta87": [5.6, 1.16, 0.05], "Ta88": [11.29, 4.23, 10.46], "Ta89": [8.83, 1.56, -0.27], "Ta90": [9.37, 9.85, 6.15], "Ta91": [8.78, 6.74, 11.74], "Ta92": [8.68, 1.03, 3.46], "Ta93": [0.26, 1.14, 5.36], "Ta94": [10.26, 9.46, 9.58], "Ta95": [5.11, 2.06, 3.51], "Ta96": [3.45, 2.87, 8.94], "Ta97": [7.32, 11.47, 8.37], "Ta98": [3.45, 6.04, 8.92], "Ta99": [6.5, 5.53, 9.11], "Ta100": [6.09, 9.38, 5.7], "Ta101": [3.84, 0.93, 6.44], "Ta102": [4.97, 6.63, 4.59], "Ta103": [2.15, 10.82, 9.91], "Ta104": [9.28, 3.69, 7.79], "Zr105": [7.82, 4.61, 3.48]}}, "gap_in_hse06_ev": 4.84, "gap_in_r2scan_ev": 3.73, "levels": [{"charges": "0/−1", "above_valence_edge_in_hse06_ev": 0.55, "below_conduction_edge_in_hse06_ev": 4.29, "above_valence_edge_in_r2scan_ev": -0.07, "notes_on_hse06": ["Here the spin changes on the atoms beside the Zr, and hardly on the Zr itself."]}, {"charges": "−1/−2", "above_valence_edge_in_hse06_ev": 4.54, "below_conduction_edge_in_hse06_ev": 0.3, "above_valence_edge_in_r2scan_ev": 3.75, "notes_on_hse06": ["Here a carrier lies mainly on the film's atoms beyond the defect's first neighbours at charge −2, in a trap that the film has anyway or that the defect made."]}], "vertical_levels": [{"from_charge": "0", "to_charge": "−1", "above_valence_edge_in_hse06_ev": 2.14, "below_conduction_edge_in_hse06_ev": 2.7}], "states_in_hse06": [{"charge": "0", "unpaired_electrons": 1, "carriers": "on or beside the defect", "lowest_of_the_charges_tried_at_fermi_levels": "below 0.55 eV", "formation_energy_in_r2scan_ev": 1.31, "bonds_of_the_added_Zr": "O at 1.90, O at 2.05, O at 2.06, O at 2.08, O at 2.09, O at 2.70 Å", "atoms_with_most_spin": [{"atom": "O73", "spin": 0.82, "from_the_added_atom_angstrom": 2.1, "bonds": "Ta at 2.03, Zr at 2.06 Å"}], "other_minima": [{"uncorrected_energy_over_this_in_hse06_ev": -0.39, "unpaired_electrons": 1, "carriers": "some trapped elsewhere in the film"}], "unpaired_electrons_tried_in_either_method": [1], "starts": {"HSE06": 4, "r²SCAN": 9}, "largest_force_ev_per_angstrom": 0.018, "relaxed_positions_of_atoms_that_moved_over_0.15_angstrom": {"O17": [9.23, 6.06, 4.31], "O36": [9.12, 9.67, 4.28], "O73": [8.67, 2.8, 3.39], "Ta92": [8.67, 0.78, 3.41]}}, {"charge": "−1", "unpaired_electrons": 0, "lowest_of_the_charges_tried_at_fermi_levels": "above 0.55 eV and below 4.54 eV", "formation_energy_in_r2scan_ev": 1.24, "correction_included_in_hse06_ev": 0.06, "bonds_of_the_added_Zr": "O at 1.92, O at 1.92, O at 2.07, O at 2.13, O at 2.15, O at 2.77 Å", "unpaired_electrons_tried_in_either_method": [0], "starts": {"HSE06": 2, "r²SCAN": 7}, "largest_force_ev_per_angstrom": 0.051, "relaxed_positions_of_atoms_that_moved_over_0.15_angstrom": {"O69": [7.92, 5.15, 1.6]}}, {"charge": "−2", "unpaired_electrons": 1, "carriers": "some trapped elsewhere in the film", "lowest_of_the_charges_tried_at_fermi_levels": "above 4.54 eV", "formation_energy_in_r2scan_ev": 4.99, "correction_included_in_hse06_ev": 0.18, "bonds_of_the_added_Zr": "O at 1.92, O at 1.93, O at 2.07, O at 2.12, O at 2.14, O at 2.75 Å", "atoms_with_most_spin": [{"atom": "Ta98", "spin": 0.61, "from_the_added_atom_angstrom": 7.1, "bonds": "O at 1.83, O at 1.96, O at 2.02, O at 2.03, O at 2.04 Å"}], "other_minima": [{"uncorrected_energy_over_this_in_hse06_ev": 0.08, "unpaired_electrons": 1}, {"uncorrected_energy_over_this_in_hse06_ev": 0.27, "unpaired_electrons": 1}], "unpaired_electrons_tried_in_either_method": [1], "starts": {"HSE06": 3, "r²SCAN": 7}, "largest_force_ev_per_angstrom": 0.038}]}